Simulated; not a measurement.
{"formula": "NaInSe2", "space_group": "R-3m", "property": "the band gap in the modified Becke–Johnson potential, a semilocal stand-in for a hybrid", "method": {"name": "the mBJ potential, starting from the crystal as relaxed in r²SCAN", "program": "VASP 6.6.1", "run_in": "mBJ", "in_general": "Tran and Blaha's potential (2009) is made for gaps. It is self-consistent on the ground state's structure and magnetic order, without spin–orbit coupling. In our tests against measured gaps, it erred by 0.2 eV without bias for 29 common s–p semiconductors, where r²SCAN was 0.55 too low. mBJ averaged 0.7 too low for wide-gap insulators, 0.4 for empty d shells and 1.3 for copper(I). Open d shells can be far off. VASP gives the potential and its levels, and our own scripts find the band edges.", "caveats": ["The authors of mBJ fitted its two parameters to the measured band gaps of 23 solids, and this crystal may have been among them."]}, "values": {"band_gap_in_mBJ_in_eV": 2.0, "excess_of_the_least_direct_gap_over_the_band_gap_in_mBJ_in_eV": 0.22}, "structure": {"cell": {"a": 3.997, "c": 20.88}, "sites": [["Na", "3a", 0, 0, 0], ["In", "3b", 0, 0, 0.5], ["Se", "6c", 0, 0, 0.2406]], "relaxed_in": "r²SCAN", "starting_structure": "a measured one from the Crystallography Open Database"}, "notes_on_the_results": {"notes": ["Band gap in mBJ, by VASP, on the structure that r²SCAN gave: 2.00 eV, indirect, from a point near k = (0, 0.11, 0.94) to the zone-boundary point k = (0, 0.5, 1). The least direct gap is 2.22 eV, at the zone-boundary point k = (0, 0.5, 1). Here k is in the reciprocal axes of the conventional cell.", "The potential's strength c, which follows from the cell's mean of |∇ρ|/ρ, is 1.27. Becke and Johnson's own potential has c = 1.", "Band gap in r²SCAN itself, by our DFT code in the ground state: 1.49 eV, indirect, from a point near k = (0, 0.13, 1.04) to the zone-boundary point k = (0, 0.5, 1)."]}, "run_times": {"this_calculation": ["VASP, mBJ ground state and band-edge search (4 atoms, 108 k-points): 57 s on 16 vCPUs (AMD EPYC)."]}}